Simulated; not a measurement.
{"formula": "Pd2HfAl", "space_group": "Fm-3m", "property": "electron–phonon coupling and superconductivity", "method": {"name": "An attempt at harmonic phonons and their coupling to the electrons by linear response in PBEsol, with spin–orbit coupling", "program": "dft", "known_error": "In our tests on 11 heavy superconductors it gave 0.4 to 3.4 times the measured transition temperatures, and typically 0.8 times."}, "notes": ["The second relaxation has no spin–orbit coupling.", "It's in PBEsol since the DFT code's linear response in r²SCAN doesn't take spin–orbit coupling."], "structure": {"cell": {"a": 6.386}, "sites": [["Pd", "8c", 0.25, 0.25, 0.25], ["Hf", "4a", 0, 0, 0], ["Al", "4b", 0.5, 0.5, 0.5]], "relaxed_in": "r²SCAN", "starting_structure": "a calculated one from the Materials Project"}, "values": {"electron_phonon_coupling_lambda": null, "superconducting_temperature_K": null}, "ground_state": {"method": "r²SCAN", "program": "dft", "energy_above_hull_meV_per_atom": 0, "magnetic_order": "none"}, "notes_on_the_results": {"notes": ["No value is given. In PBEsol it has an imaginary harmonic phonon, of 2.7i meV at q = (0.67, 0.67, 0) in the reciprocal axes of the cell that is given. The crystal may distort, or be held by its atoms' own motion, or the functional may be wrong. A mode this small can also come from too few k-points. In that phonon, Pd has 72% of the atoms' mean square displacement and Hf 21%. Of the mean square motion between Pd and its nearest neighbours (Hf and Al), 5% is along the bonds and the rest across them. The run stops at the first phonon past about 2.5i meV, so any that it hadn't reached may be more strongly imaginary. For the linear response, the crystal was first relaxed again in PBEsol, where its volume is 1.5% smaller."]}, "run_times": {"this_property": ["PBEsol single point (4 atoms, 5×5×5 k-mesh): 4 s on 4 vCPUs (AMD EPYC).", "PBEsol relaxation, 2 runs (4 atoms, 4 steps): 9 s (8×8×8 k-mesh) and 15 s (15×15×15 k-mesh) on 4 vCPUs (AMD EPYC).", "PBEsol+SOC DFPT electron–phonon coupling with its ground state, Boltzmann resistivity and Eliashberg equations, stopped early after an imaginary phonon (4 atoms, 9×9×9 k-mesh, 3×3×3 q-mesh): 5.8 min on 60 vCPUs (Intel Xeon).", "Together these used 5.8 vCPU-hours."]}}